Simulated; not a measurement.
{"formula": "Co3Ga", "space_group": "Fm-3m", "property": "magnetic ground state among collinear orders", "method": {"name": "r²SCAN", "program": "dft", "known_error": "On metals of V to Ni other than oxides and halides in our tests, it told rightly whether a magnet has a net moment or is an antiferromagnet in 82 of 96, made strong magnets' net moments 14% too large on average, and gave moments to 13 of 22 that have no magnetic order. Its competing phases and elements may have used one too. Put on one zero, their energies agreed within 0.13 meV per atom in nine of ten, but about one magnetic run in fifty ended in another state."}, "notes": ["The moments are spins alone, and a site's is that within a sphere whose radius is about 0.4 of its atom's shortest bond.", "A label such as Co1 counts that element's sites, in the structure's order.", "Moments that are too large can reverse the polarisation's sign, as they do in iron.", "r²SCAN puts the magnetic metals Cr, Fe and Co too low in energy beside many of their compounds, so one that has been made can seem unstable, most of all where that element is among its competing phases.", "In our tests r²SCAN made most magnetic metals' net moments too large, a few by over half. A weak moment can be several times too large, and even a large one may not be real."], "caution": "Some of these results are doubtful; see the notes after them.", "structure": {"cell": {"a": 5.674}, "sites": [["Co", "4a", 0, 0, 0], ["Co", "8c", 0.25, 0.25, 0.25], ["Ga", "4b", 0.5, 0.5, 0.5]], "relaxed_in": "r²SCAN", "starting_structure": "a calculated one from the Alexandria database"}, "values": {"magnetic_order": "ferromagnetic", "kind_of_order_is_decided_in_this_method": true, "net_moment_μB_per_formula_unit": 5.01, "magnetisation_T": 1.28, "site_moments_μB": {"Co1": 2.12, "Co2": 1.61, "Ga": -0.03}, "spin_polarisation_at_fermi_level_percent": -61, "list_of_orders": [{"order": "parallel spins", "energy_meV_per_magnetic_atom": 0}, {"order": "spins opposed in 1/4 of the Co1–Co2 pairs at 2.46 Å and 1/3 of the Co2–Co2 pairs at 2.84 Å", "energy_meV_per_magnetic_atom": 86}, {"order": "spins opposed in 1/4 of the Co1–Co2 pairs at 2.46 Å and half of the Co2–Co2 pairs at 2.84 Å", "energy_meV_per_magnetic_atom": 87}]}, "ground_state": {"method": "r²SCAN", "program": "dft", "energy_above_hull_meV_per_atom": 11}, "notes_on_the_results": {"notes": ["By their coarse meshes of k-points, the list's energies can be several meV off.", "The polarisation is averaged over about 0.1 eV, and is negative since it favours the minority spin.", "Learned potentials relaxed some other structures of this formula and put them higher, and DFT didn't calculate them, so one may still be lower.", "This is the lowest state found from nine collinear starts. The list's distances and energies, per Co, are from rougher runs with fewer k-points, on the structure relaxed from parallel spins. With the two compared states relaxed and with the full k-points, the best other state lies 74 meV per Co higher. The list leaves out further states, from +170 up."]}}